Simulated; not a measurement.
{"formula": "MgCdTeSe", "space_group": "R3m", "property": "point defect", "of": {"defect": "Mg vacancy"}, "method": {"name": "DD-RSH-CAM supercell at one k-point, with the atoms held where r²SCAN+rVV10 left them after a search in PBEsol, and corrected for its size", "program": "VASP 6.6.1, with our DFT code for the band gap and the permittivities, and pydefect 0.10.1 for the correction"}, "notes": ["Charges from +2 to −2 were calculated, in a supercell of 48 atoms whose images lie 11.7 Å apart. There, at one mean-value k-point, away from Γ, VASP relaxed 23 defect structures with PBEsol, and then, with r²SCAN+rVV10, the best at each charge that the defect held. A relaxation stops, often at its first step in the second functional, once it is predicted to gain under 4 meV more in the first or 8 meV in the second, and that gain is counted. One that runs out of steps may have up to 50 meV left. The size correction (after Kumagai and Oba) uses a static permittivity of 8.5.", "At a charge of 0 or above, the vacancy's holes can bond the anions around it in many ways. So further starting structures brought those anions together, or moved one towards the empty site. The most promising new structures, if any, were also relaxed in r²SCAN+rVV10, and count where it finds them clearly lower. A still lower one isn't ruled out.", "The remaining notes are on the crystal's structure and ground state.", "The gap in r²SCAN+rVV10 is typically 20 to 30% too narrow, by our tests.", "With spin–orbit coupling a gap in r²SCAN+rVV10 is usually too narrow, so it needn't be nearer the real one than the gap without."], "caution": "Some of these results are doubtful; see the notes after them.", "values": {"host_band_gap_eV": 2.35, "stable_charges": [2, -2], "further_charges_may_be_stable": true, "transition_levels": [{"charges": "+2/-2", "above_valence_band_eV": 0.5, "below_conduction_band_eV": 1.85}]}, "structure": {"cell": {"a": 4.409, "c": 21.656}, "sites": [["Mg", "3a", 0, 0, 0], ["Cd", "3a", 0, 0, 0.4864], ["Te", "3a", 0, 0, 0.8709], ["Se", "3a", 0, 0, 0.364]], "relaxed_in": "r²SCAN+rVV10", "starting_structure": "a calculated one from the Alexandria database"}, "ground_state": {"method": "r²SCAN+rVV10", "program": "our DFT code", "energy_above_hull_meV_per_atom": 72, "magnetic_order": "none"}, "notes_on_the_results": {"notes": ["VASP then ran DD-RSH-CAM on five of the defect's structures and on the perfect cell, with the atoms held. Those are the states that were stable in r²SCAN or might become so, and the hybrid hasn't tested any other charge. The valence-band top is the perfect cell's highest level, moved by r²SCAN's step from its k-point to the true top, and the gap of 2.4 eV is DD-RSH-CAM's by our DFT code. These values leave out spin–orbit coupling, which narrows the ground state's gap by 0.26 eV. DD-RSH-CAM's share of exact exchange falls from 100% at short range to 17% at long range, which is the inverse of the crystal's electronic permittivity, and is half way between at 0.4 Å.", "As the Fermi level rises through the gap, the defect's charge goes from +2 to −2. (+2/−2) lies 0.50 eV above the valence-band top and 1.85 eV below the conduction-band bottom. It takes more than one electron at once (negative U), and there the charge +1 lies 0.17 eV higher, 0 lies 0.10 eV higher and −1 lies 0.01 eV higher.", "Counting from the valence-band top, the study from r²SCAN+rVV10's energies, in HSE06's gap of 1.8 eV, has (0/−1) not settled; (−1/−2) at 0.58 eV. That puts (−1/−2) 1.25 eV below HSE06's conduction-band bottom. That study's energy at a charge of −1 isn't plain r²SCAN's, whose self-interaction tends to spread a carrier. The trapped hole's energy is taken from its orbital, as calculated in the same structure without that carrier.", "At a charge of −2, its 3 nearest Se (at first 2.63 Å away) move about 0.05 Å outwards, and its nearest Te (at first 2.80 Å away) moves about 0.3 Å inwards. At a charge of +2, one Te atom nearby moves 3.3 Å, into the empty site, and then has 3 Se at 2.79 to 2.83 Å.", "With self-interaction taken out, the study in r²SCAN traps a hole 0.58 eV from the valence-band top, at a charge of −1. Methods can differ by half an eV or more on such a carrier, even on one structure.", "At a charge of +2 it has in effect become Te on Mg's site beside a vacancy of Te. No barrier to that change was calculated, so a plain vacancy may persist, with other levels. Only the nearest neighbours are listed, so longer bonds may be left out."], "on_the_method": {"known_error": "This sort of defect wasn't checked systematically, but donors' levels deeper than 0.1 eV were 0.4 eV from measured ones on average, and anion vacancies' 0.2 eV."}}, "run_times": {"this_property": ["Our DFT code, r²SCAN DFPT permittivity and Born charges with their ground state (4 atoms, 196 k-points, further k-points of its own for the field's response): 46 s on 4 vCPUs (AMD EPYC).", "Our DFT code, RPA@r²SCAN dielectric matrix at one q-point with its ground state (4 atoms, 4 k-points, 1,091 empty bands, 150 eV screening cutoff): 9 s on 16 vCPUs (AMD EPYC).", "Our DFT code, DD-RSH-CAM single point (4 atoms, 108 k-points): 28 s on 16 vCPUs (AMD EPYC).", "Our DFT code, r²SCAN single point, 2 runs (4 atoms): 7 s (108 k-points) and 10 s (338 k-points) on 4 vCPUs (AMD EPYC).", "Our DFT code, r²SCAN single point with band energies, 2 runs (4 atoms, 108 k-points): 6 s (bands at 3 k-points) and 11 s (bands at 68 k-points) on 4 vCPUs (AMD EPYC).", "Our DFT code, HSE06 single point (4 atoms, 108 k-points): 18 s on 16 vCPUs (AMD EPYC).", "Our DFT code, r²SCAN single point with band energies (4 atoms, 196 k-points, bands at 4 k-points): 11 s on 4 vCPUs (Intel Xeon Platinum 8124M).", "Our DFT code, r²SCAN DFPT Γ-point phonons, permittivity and Born charges with their ground state (4 atoms, 108 k-points, 256-point k-mesh for the density and further k-points of its own for the field's response): 78 s on 4 vCPUs (Intel Xeon 6975P-C).", "pydefect, finite-size charge corrections, 29 runs: 2 to 4 s each on 4 vCPUs, summing to 74 s.", "Its runs, timed or not, include those on the perfect crystal, and the semilocal search for the defect's structures."]}}